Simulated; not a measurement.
{"formula": "BaLaMgNbO6", "space_group": "F-43m", "property": "band gap under pressure", "method": {"name": "r²SCAN, from cells of slightly less and more volume with the shape and atoms relaxed, at 0 K", "program": "dft", "known_error": "In our tests of r²SCAN on nine mostly stiff crystals without moments, the gap's dE/d ln V was on average 1.0 eV from the measured one and its dE/dP 7 meV per GPa, though a soft crystal's error per GPa can be many times that."}, "notes": ["The remaining notes are on the crystal's structure and ground state.", "In a wide-gap oxide of Ti, V, Nb, Ta, Mo or W, the gap in r²SCAN is typically 0 to 15% below the measured edge of absorption, by our tests."], "caution": "Some of these results are doubtful; see the notes after them.", "structure": {"cell": {"a": 8.046}, "sites": [["Ba", "4a", 0, 0, 0], ["La", "4b", 0.5, 0.5, 0.5], ["Mg", "4c", 0.25, 0.25, 0.25], ["Nb", "4d", 0.75, 0.75, 0.75], ["O", "24g", 0.5042, 0.25, 0.25]], "relaxed_in": "r²SCAN", "starting_structure": "a calculated one from the Alexandria database"}, "values": {"gap_slope_with_pressure_meV_per_GPa": 21.0, "gap_slope_with_log_volume_eV": -3.26, "least_direct_gap_slope_with_log_volume_eV": -3.28, "hydrostatic_bulk_modulus_GPa": 155}, "ground_state": {"method": "r²SCAN", "program": "dft", "energy_above_hull_meV_per_atom": 61, "band_gap_eV": 3.51, "magnetic_order": "none"}, "notes_on_the_results": {"notes": ["With 2% less and more volume (steps of 0.02 in ln V), and the shape and atoms relaxed, the pressure changes by +3.24 and −2.96 GPa, which is a bulk modulus of 155 GPa.", "The r²SCAN gap changes by +63 meV when squeezed and by −67 meV when stretched, so dE/d ln V is −3.26 eV and dE/dP is 21.0 meV per GPa.", "The least direct gap changes by +64 meV when squeezed and by −67 meV when stretched, so its dE/d ln V is −3.28 eV and its dE/dP is 21.2 meV per GPa.", "A small strain leads to a lower energy, so the structure may be unstable, and these results are for it with its symmetry kept."]}, "run_times": {"this_property": ["r²SCAN relaxation in a fixed cell, 3 runs (10 atoms, 7×7×7 k-mesh): from 14 s (2 steps) to 18 s (3 steps) on 4 vCPUs, summing to 49 s.", "r²SCAN single point with band energies, 3 runs (10 atoms, 4×4×4 k-mesh, bands at 23 k-points): 10 to 11 s each on 4 vCPUs (AMD EPYC), summing to 32 s.", "Together these used 5.4 vCPU-minutes."]}}